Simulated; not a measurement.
{"property": "how strain changes a hop's barrier", "host": "zinc-blende ZnSe", "formula": "ZnSe", "defect": "an interstitial Si", "symbol": "Si_i", "method": "Plane-wave PAW DFT, in a supercell of 256 sites with one k-point away from Γ, Gaussian smearing of 0.01 eV and no symmetry, at 0 K and without vibrations, dispersion or spin–orbit coupling. The starts are the lowest form and the highest saddle of the lowest path for long-range travel that a search with elastic bands had found in r²SCAN, without strain and with an older build. r²SCAN relaxed the atoms to 0.005 eV/Å without strain, and to 0.01 at each strain of the series. The saddle, to twice those forces, came from a minimum-mode search that tested its curvature and order once but not its ends, and was mostly followed by relaxations across that mode and our own Newton steps along it. HSE06 and PBEsol each moved the atoms again, without strain. Each method has its own lattice and elastic constants, and its cutoff's middle is 450 eV in r²SCAN, 390 eV in HSE06 and 390 eV in PBEsol. Each relaxed cell was searched for lower electronic states. A strained one starts from the unstrained structure and magnetic order, so another form may come lower under strain. Dipoles come from the stress less the perfect supercell's, averaged over the defect's own symmetry. Charged formation energies have Kumagai and Oba's correction, with r²SCAN's static permittivity and its slope in the strain. Their dipoles take the band edge's own slope, in place of the program's estimated offset. A barrier is a plain difference of energies.", "known_error": "This kind missed its check against measurements. The main methods missed five measured migration volumes, all small, by 93% of their mean size on average. Only one was in a host with a gap, germanium, where r²SCAN has the right sign but over twice the size. No saddle's anisotropy was checked. A migration volume can depend on the supercell's size, mostly in oxides and Ge. In r²SCAN a larger supercell changed 13 of 77 migration volumes by over 10% and 0.5 Å³, with a median of 19% among those. Ten of them were among the 32 in oxides, and two among the five in Ge.", "definitions": "Strain and stress are positive in tension. The conventional cell's a lies along x and its b in the plane of x and y, and tensors are listed as xx, yy, zz, yz, xz and xy. The elastic dipole is minus the formation energy's slope in the strain, with the atoms' chemical potentials fixed. The relaxation volume is that energy's slope in the pressure, where 1 Å³ is 6.24 meV/GPa. It's the crystal's change of volume at a fixed number of sites. An atom's listed neighbours are only its nearest, and may leave out bonds that are over about a tenth longer. A charged defect's values depend on where its electrons go, and have the Fermi level tied to the valence band's top unless they name the conduction band. Where a strain splits either edge, dipoles and slopes take its mean. The barrier is the saddle's energy over the lowest form's, which needn't lie beside it, and leaves out the defect's formation. The migration dipole is the saddle's less the mean over the lowest form's orientations, and a positive migration volume means that pressure raises the barrier. Under biaxial strain the crystal is a film on the named plane with a free face, and under uniaxial stress a bar along the named direction with free sides, both by linear elasticity. Slopes are for the printed orientation under each equivalent plane or direction. The series takes at each sign the one that lowers the energy most, as if the defect could turn, and does so for the form and the saddle separately, so it gives the easiest copy of this hop, which needn't be enough for long-range travel. The barrier's slopes hold only while a strain splits the lowest form's orientations by less than kT.", "notes": ["This charge needn't be the stable one at a given Fermi level.", "The series changes the barrier by more than the margin at which the search met another form. No such rival was strained, so at the larger strains this needn't be the barrier to travel.", "At a biaxial strain of +2% in r²SCAN, the saddle may have changed its form, as an atom moved 0.40 Å."], "host_crystal": {"space_group": "F-43m", "a_b_c_Å": {"r²SCAN": [5.667, 5.667, 5.667], "HSE06": [5.701, 5.701, 5.701], "PBEsol": [5.634, 5.634, 5.634]}, "volume_per_atom_Å3": {"r²SCAN": 22.74, "HSE06": 23.16, "PBEsol": 22.35}, "bulk_modulus_GPa": {"r²SCAN": 65, "HSE06": 62, "PBEsol": 65}, "elastic_constants_in_r²SCAN_GPa": {"C11": 90, "C12": 53, "C44": 41}, "band_gap_eV": {"r²SCAN": 1.88, "HSE06": 2.34, "PBEsol": 1.24}, "gap_under_pressure_meV_per_GPa": {"r²SCAN": 65.6, "HSE06": 72.1, "PBEsol": 60.9}}, "lowest_form": {"charge": 2, "net_spin_μB": 0, "structure_in_r²SCAN": {"point_group_within_0.04_Å": "3m", "in_words": "One Si lies between the sites, with 4 Zn at 2.59 to 2.73 Å, 3 Se at 2.67 to 2.68 Å and 3 Se at 3.02 to 3.03 Å. The host's other largest moves are Zn by 0.38 Å.", "nearest_atoms_Å": ["Si 0.00 0.00 0.00", "Zn 1.50 1.49 1.50", "Se -0.12 2.67 -0.12", "Se -0.12 -0.12 2.67", "Se 2.67 -0.12 -0.12", "Zn -1.70 -1.71 1.30", "Zn -1.70 1.29 -1.70", "Zn 1.30 -1.71 -1.70", "Se -0.14 -0.14 -3.02", "Se -3.02 -0.14 -0.14", "Se -0.14 -3.02 -0.14"]}, "Bader_charges_and_volumes_in_r²SCAN": "Si +0.62 e and 15.8 Å³; the perfect host's Se -0.84 e and 30.9 Å³; the perfect host's Zn +0.84 e and 14.6 Å³", "elastic_dipole_eV": {"r²SCAN": [10.0, 10.0, 10.0, 0.8, 0.8, 0.8], "HSE06": [9.4, 9.4, 9.4, 1.0, 1.0, 1.0], "PBEsol": [9.2, 9.2, 9.2, 0.0, 0.0, 0.0]}, "relaxation_volume_Å3": {"r²SCAN": 24.6, "HSE06": 24.2, "PBEsol": 22.7}, "relaxation_volume_with_the_Fermi_level_at_the_conduction_band_Å3": {"r²SCAN": 45.6, "HSE06": 47.4, "PBEsol": 42.2}}, "saddle": {"charge": 2, "net_spin_μB": 0, "structure_in_r²SCAN": {"point_group_within_0.04_Å": "1", "in_words": "One Si lies between the sites, with 2 Se at 2.21 to 2.35 Å and 1 Zn at 2.37 Å. One Se has 1 Si at 2.21 Å and 3 Zn at 2.55 to 2.65 Å, and lies 1.02 Å from a site of Se, which in the perfect crystal has 4 neighbours at a mean 2.45 Å. The host's other largest moves are Se by 0.60 Å, Zn by 0.59 Å, Zn by 0.53 Å and Zn by 0.52 Å.", "nearest_atoms_Å": ["Se 0.58 -0.94 -0.07", "Si -0.58 0.94 0.07", "Se -0.21 2.18 -1.89", "Zn -1.75 1.48 2.06", "Zn 1.59 -1.94 2.04", "Zn -1.55 -2.03 -1.16", "Zn 1.97 1.06 -1.11", "Zn 1.73 4.22 -4.04"]}, "Bader_charges_and_volumes_in_r²SCAN": "Si +1.18 e and 16.7 Å³; Se -1.07 e and 30.5 Å³", "elastic_dipole_eV": {"r²SCAN": [18.6, 17.3, 14.1, 3.5, -2.8, -3.8], "HSE06": [17.6, 16.6, 14.3, 3.9, -2.6, -3.1], "PBEsol": [17.1, 15.9, 13.3, 3.3, -2.5, -3.4]}, "relaxation_volume_Å3": {"r²SCAN": 40.8, "HSE06": 41.6, "PBEsol": 38.0}, "relaxation_volume_with_the_Fermi_level_at_the_conduction_band_Å3": {"r²SCAN": 61.9, "HSE06": 64.8, "PBEsol": 57.5}}, "hop": {"largest_moves_between_its_ends": "Si by (-0.9, -1.9, -0.7) Å and Se by (0.6, -0.5, -0.6) Å", "barrier_eV": {"r²SCAN": 0.58, "HSE06": 0.55, "PBEsol": 0.89}, "migration_dipole_eV": {"r²SCAN": [8.6, 7.3, 4.1, 3.5, -2.8, -3.8], "HSE06": [8.2, 7.2, 4.9, 3.9, -2.6, -3.1], "PBEsol": [7.9, 6.7, 4.1, 3.3, -2.5, -3.4]}, "migration_volume_Å3": {"r²SCAN": 16.3, "HSE06": 17.4, "PBEsol": 15.3}, "slopes_of_the_barrier": {"meV_per_%_of_biaxial_strain": {"(0 0 1)": {"r²SCAN": -111, "HSE06": -98, "PBEsol": -97}, "(0 1 0)": {"r²SCAN": -41, "HSE06": -48, "PBEsol": -40}, "(1 0 0)": {"r²SCAN": -13, "HSE06": -27, "PBEsol": -14}}, "meV_per_%_of_strain_under_uniaxial_stress": {"[1 1 0]": {"r²SCAN": -18, "HSE06": -19, "PBEsol": -15}, "[1 -1 0]": {"r²SCAN": -94, "HSE06": -79, "PBEsol": -83}, "[1 0 -1]": {"r²SCAN": -49, "HSE06": -50, "PBEsol": -45}, "[0 1 1]": {"r²SCAN": -42, "HSE06": -52, "PBEsol": -39}, "[0 1 -1]": {"r²SCAN": 29, "HSE06": 26, "PBEsol": 25}, "[1 0 1]": {"r²SCAN": 7, "HSE06": 2, "PBEsol": 5}}}, "classical_rates_with_an_assumed_prefactor_of_1e13_per_s": {"at_400_°C": {"log10_of_hops_per_s": {"r²SCAN": 8.7, "HSE06": 8.9, "PBEsol": 6.4}, "factor_at_1_GPa_of_pressure": {"r²SCAN": 0.17, "HSE06": 0.15, "PBEsol": 0.19}, "range_of_the_methods_in_decades": 2.6}}}, "agreement_of_the_methods": "Each of the defect's volumes and slopes has 3 methods. Of the 13 that aren't close to zero, they agree on every sign, and their range is a median 12% of the largest size.", "series_in_r²SCAN": {"hydrostatic_pressure": {"volume_change_%": [-1.5, 0.0, 1.5], "pressure_GPa": [1.01, 0.0, -0.94], "lowest_form": {"mean_distance_from_Si_to_its_4_nearest_Zn_Å": [2.682, 2.699, 2.717]}, "saddle": {"mean_distance_from_Si_to_its_2_nearest_Se_Å": [2.281, 2.278, 2.275]}, "barrier_eV": [0.676, 0.577, 0.477]}, "biaxial_strain_on_(0 0 1)_unless_another_is_named": {"strain_%": [-2.0, -1.0, 0.0, 1.0, 2.0], "stress_GPa": [-1.73, -0.84, 0.0, 0.78, 1.52], "volume_change_per_unit_strain": 0.83, "lowest_form": {"mean_distance_from_Si_to_its_4_nearest_Zn_Å": [2.683, 2.694, 2.699, 2.71, 2.719]}, "saddle": {"plane": ["(1 0 0)", "(1 0 0)", null, "(0 0 1)", "(0 0 1)"], "mean_distance_from_Si_to_its_2_nearest_Se_Å": [2.287, 2.282, 2.278, 2.28, 2.301]}, "barrier_eV": [0.598, 0.592, 0.577, 0.473, 0.387]}, "uniaxial_stress_along_[1 1 0]_unless_another_is_named": {"strain_%": [-1.0, 0.0, 1.0], "stress_GPa": [-0.83, 0.0, 0.8], "volume_change_per_unit_strain": 0.42, "lowest_form": {"direction": ["[1 -1 0]", null, "[1 1 0]"], "mean_distance_from_Si_to_its_4_nearest_Zn_Å": [2.7, 2.699, 2.709]}, "saddle": {"direction": ["[0 1 -1]", null, "[1 -1 0]"], "mean_distance_from_Si_to_its_2_nearest_Se_Å": [2.277, 2.278, 2.282]}, "barrier_eV": [0.554, 0.577, 0.498]}}, "run_times": ["r²SCAN relaxation and search for lower states of the perfect supercell, in the DFT code (256 atoms): 343 s on 32 vCPUs (Intel Xeon).", "r²SCAN relaxation and search for lower states, in the DFT code (257 atoms): 665 s on 32 vCPUs (AMD EPYC 9755).", "r²SCAN relaxations and searches for lower states under strain of the perfect supercell, in the DFT code, 6 runs (256 atoms): 743 to 1,732 s each on 32 vCPUs (AMD EPYC 9755, Intel Xeon 6975P-C).", "r²SCAN relaxations and searches for lower states under strain, in the DFT code (257 atoms): 6,868 s on 32 vCPUs (Intel Xeon Platinum 8488C).", "r²SCAN saddle search and search for lower states, in the DFT code (257 atoms): 3,306 s on 32 vCPUs (AMD EPYC 9755).", "r²SCAN saddle searches and searches for lower states under strain, in the DFT code (257 atoms): 10,131 s on 32 vCPUs (Intel Xeon 6975P-C).", "HSE06 relaxation and search for lower states of the perfect supercell, in the DFT code (256 atoms): 89 s on one H100.", "HSE06 relaxation and search for lower states, in the DFT code (257 atoms): 100 s on one H100.", "HSE06 saddle search and search for lower states, in the DFT code (257 atoms): 138 s on one H100.", "PBEsol relaxation and search for lower states of the perfect supercell, in the DFT code (256 atoms): 365 s on 32 vCPUs (AMD EPYC 9755).", "PBEsol relaxation and search for lower states, in the DFT code (257 atoms): 358 s on 32 vCPUs (Intel Xeon 6975P-C).", "PBEsol saddle search and search for lower states, in the DFT code (257 atoms): 1,510 s on 32 vCPUs (Intel Xeon 6975P-C)."]}